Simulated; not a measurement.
{"formula": "GdOsB4", "space_group": "Pbam", "property": "magnetic ground state among collinear orders", "method": {"name": "r²SCAN", "program": "dft", "known_error": "On compounds whose moments are Gd's in our tests, it told rightly whether a magnet has a net moment or is an antiferromagnet in 74 of 88, and gave a net moment to 14 of the 68 antiferromagnets. Its competing phases and elements may have used one too. Put on one zero, their energies agreed within 0.13 meV per atom in nine of ten, but about one magnetic run in fifty ended in another state."}, "notes": ["The moments are spins alone, and a site's is that within a sphere whose radius is about 0.4 of its atom's shortest bond.", "The values with spin–orbit coupling rest on a further run, with no atom moved and the spins started along c. All the others leave it out.", "r²SCAN can choose the wrong magnetic order in a metal."], "caution": "Some of these results are doubtful; see the notes after them.", "structure": {"cell": {"a": 5.985, "b": 11.583, "c": 3.581}, "sites": [["Gd", "4g", 0.1276, 0.1501, 0], ["Os", "4g", 0.1398, 0.407, 0], ["B", "4h", 0.0254, 0.6904, 0.5], ["B", "4h", 0.1118, 0.5462, 0.5], ["B", "4h", 0.1378, 0.9697, 0.5], ["B", "4h", 0.2131, 0.8149, 0.5]], "relaxed_in": "r²SCAN", "starting_structure": "a calculated one from the Materials Project"}, "values": {"magnetic_order": "antiferromagnetic", "kind_of_order_is_decided_in_this_method": false, "net_moment_μB_per_formula_unit": 0.0, "site_moments_μB": {"Gd": [6.93, -6.93]}, "with_spin_orbit": {"sizes_of_spin_moments_μB": {"Gd": 6.9}}, "without_it_on_the_same_k_points": {"sizes_of_spin_moments_μB": {"Gd": 6.93}}, "list_of_orders": [{"order": "the ground state's order (spins opposed in none of the Gd–Gd pairs at 3.58 Å, all at 3.78 Å and all at 3.80 Å)", "energy_meV_per_magnetic_atom": -3.3}, {"order": "spins opposed in none of the Gd–Gd pairs at 3.58 Å, half at 3.78 Å and half at 3.80 Å", "energy_meV_per_magnetic_atom": -1.1}, {"order": "spins opposed in none of the Gd–Gd pairs at 3.58 Å, half at 3.78 Å and all at 3.80 Å", "energy_meV_per_magnetic_atom": -0.9}, {"order": "spins opposed in none of the Gd–Gd pairs at 3.58 Å, none at 3.78 Å and all at 3.80 Å", "energy_meV_per_magnetic_atom": -0.6}, {"order": "parallel spins", "energy_meV_per_magnetic_atom": 0}, {"order": "spins opposed in all of the Gd–Gd pairs at 3.58 Å, none at 3.78 Å and none at 3.80 Å", "energy_meV_per_magnetic_atom": 0.9}]}, "ground_state": {"method": "r²SCAN", "program": "dft", "energy_above_hull_meV_per_atom": 0}, "notes_on_the_results": {"notes": ["By their coarse meshes of k-points, the list's energies can be several meV off.", "The magnetic order is undecided, since the lowest states are too close to rank with confidence. One of them has a net moment of 3.5 μB per formula unit, and the values are for another. Spins are parallel out to 3.58 Å, and opposed in all of the Gd–Gd pairs at 3.78 Å and in all at 3.80 Å. The spins form alternating (010) layers, 2.3 to 3.5 Å apart.", "This is the lowest state found from 13 collinear starts. The list's distances and energies, per Gd, are from rougher runs with fewer k-points, on the structure relaxed from parallel spins. With the full k-points, and relaxed only where that promised a gain, this state lies 2.9 meV per Gd below parallel spins. Relaxing this order promised next to no gain, so its structure is the one to which the parallel start relaxed. The list leaves out further states, from −0.4 up."]}}